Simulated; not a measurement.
{"material": "amorphous Hf₇₉Ta₁₂Si₉ oxide", "family": "amorphous high-κ oxides", "design": {"base": "Hf", "second": "Ta", "second_percent": 12, "third": "Si", "third_percent": 9, "fourth": null, "fourth_percent": 0, "nitrogen": 0}, "nominal_atomic_percent": {"Hf": 25.82, "O": 67.32, "Si": 2.94, "Ta": 3.92}, "method": "One cell of this glass, which learned potentials quenched from the melt and DFT then relaxed. One cell's values scatter about the glass's. Springs kept the hot anions from pairing. So fast a quench leaves more disorder than a real glass has, and the composition may really crystallise or unmix. VASP then calculated the cells in r²SCAN+rVV10 at one k-point, without spin. A cell counts as relaxed if no force is over 0.15 eV/Å. A learned potential proposes how the ions follow a strain or a field, and directions in which it slides are pinned. That can leave one cell's modulus a fifth too high. The moduli are Voigt's averages, an upper bound. Neighbours are counted within 1.32 times the cation's usual distance to its three nearest anions, and their means are over the cations. The mean bond length averages each kind of bond's median. The formation energy is from the elements' crystals and molecules, whose runs had their own cutoff and k-meshes, with no correction. The electrons' responses are plain r²SCAN's. The spectrum is of independent electrons on a finer mesh, with the empty bands raised by HSE06's shift. Tauc's line is fitted where α is 30,000 to 200,000 per cm, and no gap is given where it ends well below the cells' lowest transitions. The index is at 633 nm, from ε∞ in a finite field, with that spectrum's dispersion.", "check_against_measurements": {"summary": "Against measurements on dense films and bulk glasses of oxides and oxynitrides, this method's mean error, and its root-mean-square error in a change, were: density 1% low and 5% (45 cases); Young's modulus 18% low and 21% (29 cases); index 1% high and 3% (34 cases); dielectric constant κ 3% low and 37% (76 cases); Tauc gap 13% low and 23% (31 cases, and 1 with no value). Over amorphous materials of all sorts, they were 1% high and 2% for 50 bond lengths, and 1% high and 13% for 53 coordination numbers. No formation energy or thermal conductivity was compared.", "properties": {"density": {"bar": "met", "least_change_taken_as_resolved": "12%"}, "Young's modulus": {"bar": "missed, with an error in a change of 21% (23% among films), against a bar of 11% and 64% for predicting no change", "least_change_taken_as_resolved": "26%"}, "refractive index": {"bar": "missed, with an error in a change of 4.1% among films, against a bar of 3.5% and 19% for predicting no change", "least_change_taken_as_resolved": "7%"}, "dielectric constant κ": {"bar": "missed, with an error in a change of 37% (45% among films), against a bar of 15% and 90% for predicting no change", "least_change_taken_as_resolved": "57%"}, "Tauc gap": {"bar": "missed, with an error in a change of 23%, against a bar of 9% and 39% for predicting no change", "least_change_taken_as_resolved": "26%"}, "mean bond length": {"bar": "missed, with an error in a change of 2.7% among films, against a bar of 2% and 22% for predicting no change", "least_change_taken_as_resolved": "4%"}, "mean coordination number": {"bar": "missed, with an error in a change of 13% (15% among films), against a bar of 10% and 69% for predicting no change", "least_change_taken_as_resolved": "17%"}}}, "atoms_in_the_cell": {"Hf": 26, "O": 68, "Si": 3, "Ta": 4}, "density_g_per_cm3": 8.913, "youngs_modulus_gpa": 144.25, "mean_coordination": 6.515, "mean_bond_length_angstrom": 2.081, "formation_energy_ev_per_atom": -3.557, "static_dielectric_constant": 18.937, "refractive_index": 2.078, "tauc_gap_ev": 5.129, "bulk_modulus_gpa": 121.456, "shear_modulus_gpa": 55.393, "electronic_dielectric_constant": 4.191, "hse06_gap_between_levels_at_gamma_ev": 5.062, "failures": [], "structure_from_the_learned_potential": {"cubic_cell_side_angstrom": 10.729, "positions_angstrom": {"Hf": [[1.671, 4.473, 0.406], [9.256, 5.515, 2.717], [3.005, 0.812, 2.011], [6.442, 1.004, 5.792], [4.075, 9.505, 5.008], [9.94, 9.944, 1.718], [7.938, 8.498, 3.923], [7.04, 0.172, 1.004], [7.47, 4.621, 5.262], [1.548, 1.306, 6.359], [4.889, 8.85, 2.117], [1.345, 5.719, 8.152], [9.004, 7.326, 7.731], [6.189, 5.91, 8.279], [7.203, 7.145, 0.586], [0.817, 4.095, 4.843], [0.483, 7.838, 4.75], [0.029, 2.226, 1.633], [4.414, 5.58, 2.867], [8.928, 4.562, 9.915], [9.323, 0.306, 9.395], [1.768, 8.887, 7.285], [9.469, 2.542, 6.883], [3.762, 6.109, 5.882], [3.655, 7.815, 9.708], [3.755, 2.957, 8.354]], "O": [[5.293, 6.683, 9.898], [9.021, 8.274, 5.797], [9.444, 4.091, 5.555], [8.017, 10.025, 2.517], [5.185, 2.688, 9.689], [3.309, 9.859, 3.218], [5.903, 8.977, 3.877], [2.926, 5.582, 1.548], [8.78, 9.634, 10.728], [0.525, 9.741, 5.855], [1.897, 2.199, 4.535], [6.93, 2.012, 1.731], [7.244, 0.835, 9.787], [10.523, 3.656, 0.121], [1.839, 6.528, 10.109], [8.527, 7.466, 2.054], [5.646, 4.206, 2.271], [6.288, 8.935, 0.602], [3.941, 2.341, 2.846], [8.01, 3.935, 3.325], [6.235, 2.585, 4.332], [7.04, 4.236, 9.116], [4.696, 9.154, 8.69], [5.063, 0.078, 1.658], [0.433, 8.66, 0.787], [5.183, 4.713, 5.002], [1.896, 5.356, 6.269], [2.859, 10.408, 6.459], [1.647, 7.694, 3.139], [0.277, 5.852, 1.413], [5.442, 1.639, 7.482], [5.184, 7.298, 6.836], [2.541, 8.042, 5.58], [2.916, 4.543, 4.184], [2.374, 1.372, 8.476], [8.107, 0.723, 7.363], [3.028, 0.443, 0.1], [10.009, 1.246, 5.391], [10.032, 8.944, 3.571], [8.217, 5.153, 0.962], [9.534, 9.335, 8.112], [10.61, 0.779, 7.655], [8.082, 6.534, 9.532], [5.662, 6.866, 1.893], [2.835, 7.16, 7.922], [7.912, 6.334, 4.185], [4.225, 7.099, 4.162], [10.599, 3.661, 3.019], [7.124, 8.201, 8.061], [9.22, 1.106, 1.033], [0.862, 0.473, 2.256], [0.692, 3.168, 6.766], [10.117, 5.507, 8.546], [8.916, 2.623, 8.939], [7.375, 2.978, 6.672], [0.337, 7.361, 7.097], [3.311, 2.663, 6.418], [1.983, 2.689, 1.199], [4.6, 0.851, 4.929], [2.26, 4.135, 9.193], [0.442, 0.61, 10.225], [2.045, 9.474, 9.181], [10.701, 5.976, 4.258], [3.294, 8.236, 0.909], [7.886, 10.412, 5.074], [7.709, 5.878, 6.879], [5.686, 9.825, 6.378], [4.596, 4.81, 7.644]], "Si": [[1.942, 0.327, 9.677], [5.72, 8.722, 7.535], [6.689, 3.123, 2.789]], "Ta": [[6.764, 2.316, 8.691], [4.013, 2.874, 4.596], [9.401, 10.29, 6.291], [1.529, 7.329, 1.351]]}}, "structure_relaxed_by_dft": {"cubic_cell_side_angstrom": 10.679, "positions_angstrom": {"Hf": [[1.662, 4.411, 0.433], [9.248, 5.49, 2.693], [2.948, 0.813, 2.059], [6.421, 1.007, 5.743], [4.059, 9.44, 5.002], [9.824, 9.716, 1.746], [7.863, 8.455, 3.951], [6.934, 0.171, 0.988], [7.455, 4.614, 5.238], [1.541, 1.281, 6.324], [4.858, 8.818, 2.14], [1.344, 5.64, 8.112], [8.977, 7.277, 7.7], [6.145, 5.902, 8.235], [7.368, 7.417, 0.518], [0.817, 4.059, 4.797], [0.471, 7.809, 4.777], [10.648, 2.118, 1.574], [4.503, 5.614, 2.778], [8.863, 4.561, 9.896], [9.263, 0.253, 9.392], [1.805, 8.816, 7.297], [9.442, 2.551, 6.896], [3.72, 6.083, 5.797], [3.648, 7.756, 9.693], [3.757, 2.933, 8.287]], "O": [[5.266, 6.645, 9.854], [8.949, 8.236, 5.813], [9.428, 4.073, 5.524], [7.868, 9.914, 2.483], [5.165, 2.669, 9.663], [3.26, 9.804, 3.242], [5.858, 8.962, 3.926], [2.936, 5.546, 1.54], [8.574, 9.338, 0.002], [0.538, 9.691, 5.902], [1.883, 2.17, 4.488], [7.035, 2.039, 1.676], [7.19, 0.769, 9.718], [10.444, 3.615, 0.132], [1.824, 6.481, 10.06], [8.679, 7.539, 2.073], [5.653, 4.181, 2.176], [6.064, 8.971, 0.485], [3.906, 2.381, 2.805], [7.995, 3.942, 3.306], [6.221, 2.573, 4.273], [7.011, 4.23, 9.051], [4.594, 9.109, 8.606], [5.03, 0.14, 1.769], [0.399, 8.575, 0.687], [5.212, 4.738, 4.891], [1.859, 5.346, 6.212], [2.857, 10.346, 6.451], [1.546, 7.726, 3.111], [0.304, 5.783, 1.426], [5.404, 1.672, 7.425], [5.153, 7.299, 6.73], [2.52, 7.972, 5.556], [2.935, 4.561, 4.169], [2.38, 1.355, 8.443], [8.052, 0.73, 7.334], [3.024, 0.415, 0.151], [10.005, 1.256, 5.395], [9.942, 9.006, 3.686], [8.196, 5.265, 0.957], [9.472, 9.281, 8.108], [10.527, 0.78, 7.665], [8.085, 6.527, 9.478], [5.817, 6.941, 1.908], [2.849, 7.08, 7.892], [7.888, 6.327, 4.147], [4.185, 7.118, 4.067], [10.545, 3.599, 2.969], [7.054, 8.14, 8.062], [9.148, 0.886, 0.907], [0.787, 0.389, 2.24], [0.715, 3.151, 6.753], [10.058, 5.415, 8.48], [8.852, 2.583, 8.945], [7.352, 2.971, 6.629], [0.344, 7.324, 7.105], [3.283, 2.655, 6.358], [1.919, 2.615, 1.22], [4.583, 0.859, 4.889], [2.273, 4.09, 9.174], [0.443, 0.658, 10.182], [2.006, 9.423, 9.185], [10.665, 5.951, 4.235], [3.282, 8.17, 0.954], [7.867, 10.399, 5.029], [7.673, 5.863, 6.84], [5.687, 9.826, 6.373], [4.576, 4.792, 7.554]], "Si": [[1.948, 0.331, 9.66], [5.674, 8.692, 7.496], [6.695, 3.124, 2.74]], "Ta": [[6.739, 2.295, 8.653], [4.031, 2.883, 4.556], [9.362, 10.253, 6.276], [1.521, 7.286, 1.339]]}}, "run_times": ["melt and quench on the learned potential PET-MAD-S 1.6 (with VASP's single points, to correct its pressure), 6 runs (101 atoms): 5,236 to 7,886 s each on 4 vCPUs (AMD EPYC).", "r²SCAN+rVV10 relaxation in VASP, 6 runs (101 atoms): 367 to 2,487 s each on 16 vCPUs (AMD EPYC).", "r²SCAN response to a field in VASP, 4 runs (101 atoms): 1,409 to 1,572 s each on 16 vCPUs (AMD EPYC).", "r²SCAN+rVV10 force constants in VASP, 4 runs (101 atoms): 543 to 903 s each on 16 vCPUs (AMD EPYC).", "r²SCAN+rVV10 elastic constants in VASP, 6 runs (101 atoms): 946 to 1,962 s each on 16 vCPUs (AMD EPYC, Intel Xeon).", "HSE06 levels in VASP, 4 runs (101 atoms): 276 to 334 s each on 16 vCPUs (AMD EPYC).", "r²SCAN optical spectrum in VASP, 4 runs (101 atoms): 590 to 1,024 s each on 16 vCPUs (AMD EPYC)."]}